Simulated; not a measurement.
{"formula": "CaLaMg", "space_group": "P4/nmm", "property": "optical response and colour of a metal", "method": {"name": "r²SCAN", "program": "dft", "known_error": "In our tests on 21 metals, its reflectance near 633 nm missed the measured one by 4 percentage points in the median, but by 19 to 28 in copper, TiN and AuAl₂, and in an earlier test by 38 in VN."}, "notes": ["The spectrum is that of independent particles, without local fields or spin–orbit coupling. The free electrons' damping isn't calculated, but taken as 0.1 eV. The transitions between bands are smeared by 0.1 eV, and their lifetimes, which would smooth peaks and dips, are left out.", "A reflectance is a flat surface's at normal incidence, and the colour is that of its mirror reflection in daylight. They and ε are means over polarisations. The film is free-standing and has that mean ε, and the sunlight is AM1.5G. The sphere is far smaller than the wavelength, and a value for a range is a mean over photon energy.", "These are the figures of the magnetic order that is given, and can change much with that order. The plasma energy and colour can be far off if the moments are false. r²SCAN misplaces the f levels of La, so the transitions from or to them are unreliable.", "The lowest plasmon is taken as the first energy at which ε₁ rises through zero with an ε₂ under 2, or under 5 if that zero is sharp. The strongest peak of energy loss can lie far higher. Over 8 eV ε₁ often grazes zero, so the plasmon can be many eV wide, and another zero could have counted. Its energy hasn't been tested against measurement."], "caution": "The crystal's structure or ground state is in some doubt; see the notes after the results.", "values": {"unscreened_plasma_energy_of_free_electrons_eV": 3.19, "polarisation_of_plasmon_and_onset": "none, as they are those of the mean ε", "lowest_plasmon_eV": 9.87, "interband_onset_eV": null, "reflectance_percent": {"450 nm": 59, "550 nm": 68, "633 nm": 68, "650 nm": 68}, "permittivity_at_633_nm": {"ε1": -12, "ε2": 14}, "interband_ε2": {"0.5 eV": 80, "0.75 eV": 61, "1 eV": 39, "1.25 eV": 28, "1.5 eV": 19, "2 eV": 13, "3 eV": 6.1, "5 eV": 2.6}, "plasmonic_quality_−ε1/ε2_at_633_nm": 0.85, "colour_CIELAB": {"L*": 85, "a*": 0, "b*": 7, "C*": 7}, "sunlight_absorbed_by_an_opaque_piece_percent": 32, "daylight_through_a_10_nm_film_percent": 37, "width_of_hyperbolic_range_eV": 0.0, "absorption_of_a_small_sphere_in_water_um2_per_um3": {"400 to 700 nm": 28, "700 to 1350 nm": 5.1}, "mean_interband_ε2_from_800_to_2500_nm": 43}, "structure": {"origin_choice": 2, "cell": {"a": 3.976, "c": 13.065}, "sites": [["Ca", "2c", 0.25, 0.25, 0.1052], ["La", "2c", 0.25, 0.25, 0.4074], ["Mg", "2c", 0.25, 0.25, 0.7448]], "relaxed_in": "r²SCAN", "starting_structure": "a calculated one from the Alexandria database"}, "ground_state": {"method": "r²SCAN", "program": "dft", "energy_above_hull_meV_per_atom": 25, "magnetic_order": "ferromagnetic", "kind_of_order_is_decided_in_this_method": false}, "notes_on_the_results": {"notes": ["With the transitions between bands, the lowest plasmon lies at 9.87 eV, where the mean ε₁ rises through zero and ε₂, with the free electrons' part, is 0.29.", "The mean ε₂ of the transitions between bands is already over 1 at 0.3 eV, the lowest energy that is looked at, so no onset is given. A clear window, in which it stays under 1 just above the plasmon, is looked for only where the plasmon lies under 5 eV.", "At 633 nm, depending on the polarisation, it reflects 70% across c and 64% along c, a contrast of 5 points by the unrounded values.", "Between 0.5 and 5 eV, a small sphere of it in water absorbs with its most prominent peak at 4.72 eV, where its cross-section for each volume is 141 μm² per μm³ and ε is −2.2 + 2.5i for the polarisation that absorbs most. The sphere's plasmon needs ε₁ near −3.5 and a small ε₂.", "The remaining notes are on the crystal's structure and ground state.", "The magnetic order is undecided, since the lowest states are too close to rank with confidence. DFT often gives a metal weak moments that the real one lacks, so this one's may not be real."]}, "run_times": {"this_property": ["r²SCAN single point with independent-particle optics (6 atoms, 484 k-points, 242-point k-mesh for the optics, 123 bands, k·p interpolation between the k-points, spin-polarised): 2.1 min on 4 vCPUs (AMD EPYC)."]}}